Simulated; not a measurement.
{"formula": "YCu2ScO4", "space_group": "P-3m1", "property": "Seebeck coefficient against doping and temperature", "of": {"carriers": "electrons"}, "method": {"name": "Boltzmann equation at a constant relaxation time, on HSE06's bands with spin–orbit coupling, as our own script fitted them to its levels and r²SCAN's", "program": "The DFT code and BoltzTraP2 26.3.1", "known_error": "In our only tests with gaps over 1 eV in r²SCAN, on three oxides and TiCoSb, whose gaps reach 2.2 eV, it fell short of all 14 measured coefficients, typically by a third. Our checks add no k-points between the lines that a note describes, so a value can occasionally be off by several times what they show, above all where many bands cross near an edge, as in a supercell."}, "notes": ["Each mass is that of one parabolic band with as many electrons and the same conductivity or Seebeck coefficient.", "The values without an axis are for grains of all orientations side by side.", "While one sign of carrier conducts, the coefficient depends on how the relaxation time changes with energy, and not on its length. The second set of values has scattering in proportion to the density of states, which in doped crystals missed measurements by more, nearly always falling short, and sometimes had the wrong sign.", "The highest power factor is sought among the dopings of 10¹⁷ to 10²¹ per cm³ that give the coefficient the carriers' own sign, and leave the Fermi level within 0.5 eV of the gap.", "Doping only moves the Fermi level in the static crystal's bands, which is crude at 10²¹ per cm³. Phonon drag and polarons are left out, and whether the crystal can be so doped or so heated isn't calculated.", "The remaining notes are on the crystal's structure and ground state.", "r²SCAN binds monovalent Cu in oxides too weakly against divalent Cu and the metal, by about 0.1 eV for each Cu atom in our test against measurement. So it makes Cu₂O unstable against CuO and Cu, though the real one is stable.", "r²SCAN puts Cu's and Ag's filled d levels too high, so such a compound's gap is typically 0.8 to 1.5 eV too narrow, and can close."], "values": {"net_doping_per_cm3": [1e+18, 1e+19, 1e+20, 1e+21], "seebeck_coefficient_microvolt_per_K": {"300 K": [-580, -383, -194, -57], "600 K": [-670, -472, -277, -105], "900 K": [-722, -524, -327, -144]}, "seebeck_coefficient_with_scattering_by_density_of_states_microvolt_per_K": {"300 K": [-529, -332, -146, -19], "600 K": [-613, -415, -220, -53], "900 K": [-663, -465, -268, -87]}, "seebeck_coefficient_by_axis_microvolt_per_K": {"a": {"300 K": [-582, -384, -196, -64], "600 K": [-676, -478, -283, -113], "900 K": [-728, -530, -333, -148]}, "c": {"300 K": [-577, -379, -189, -31], "600 K": [-651, -453, -257, -75], "900 K": [-701, -503, -306, -126]}}, "conductivity_over_relaxation_time_1e18_per_ohm_m_s": {"300 K": [0.031, 0.3, 3.0, 23], "600 K": [0.026, 0.26, 2.5, 20], "900 K": [0.021, 0.21, 2.1, 17]}, "conductivity_over_relaxation_time_by_axis_1e18_per_ohm_m_s": {"a": {"300 K": [0.034, 0.34, 3.3, 27], "600 K": [0.029, 0.29, 2.9, 24], "900 K": [0.025, 0.25, 2.4, 21]}, "c": {"300 K": [0.024, 0.24, 2.3, 15], "600 K": [0.019, 0.19, 1.8, 12], "900 K": [0.014, 0.14, 1.3, 10]}}, "fermi_level_above_the_conduction_band_bottom_eV": {"300 K": [-0.11, -0.05, 0.02, 0.16], "600 K": [-0.28, -0.16, -0.04, 0.14], "900 K": [-0.48, -0.3, -0.11, 0.1]}, "conductivity_mass_in_electron_masses": {"300 K": [0.92, 0.93, 0.95, 1.2], "600 K": [1.1, 1.1, 1.1, 1.4], "900 K": [1.3, 1.3, 1.4, 1.6]}, "seebeck_mass_in_electron_masses": {"300 K": [2.0, 2.0, 2.0, 1.9], "600 K": [2.0, 2.0, 2.0, 1.9], "900 K": [2.0, 2.0, 2.0, 1.9]}, "highest_power_factor_over_relaxation_time_1e10_W_per_m_K2_s": {"300 K": 12, "600 K": 26, "900 K": 37}, "doping_at_that_power_factor_per_cm3": {"300 K": 2e+20, "600 K": 4e+20, "900 K": 7e+20}, "seebeck_coefficient_at_that_power_factor_microvolt_per_K": {"300 K": -142, "600 K": -162, "900 K": -172}, "gap_of_these_bands_eV": 3.72}, "structure": {"cell": {"a": 3.381, "c": 11.348}, "sites": [["Y", "1a", 0, 0, 0], ["Cu", "2d", "1/3", "2/3", 0.2569], ["Sc", "1b", 0, 0, 0.5], ["O", "2d", "1/3", "2/3", 0.0969], ["O", "2d", "1/3", "2/3", 0.4165]], "relaxed_in": "r²SCAN", "starting_structure": "a calculated one from the Open Quantum Materials Database"}, "ground_state": {"method": "r²SCAN", "program": "dft", "energy_above_hull_meV_per_atom": 59, "magnetic_order": "none"}, "notes_on_the_results": {"notes": ["The bands are r²SCAN's, corrected by a fit to HSE06's own levels at 73 k-points. Near the edges the fit misses a point that is left out of it by about 7 meV, on average.", "The bands have a gap of 3.72 eV, against a gap of 2.65 eV in r²SCAN with spin–orbit coupling.", "Within 0.3 eV of their bottom, the conduction bands have minima at M (3 valleys). Valleys with a barrier of under 15 meV between them count as one. Where two bands cross, the interpolation can make the crossing look like a valley.", "The sums count the calculated bands' states within 1.2 eV of the band edges, with BoltzTraP2's limit on the Fermi function's argument (fd._FD_XMAX) set to 60. For the second set, our script finds the mean squared velocity at each energy in bins of 0.005 meV, on up to eight randomly shifted k-meshes.", "BoltzTraP2 interpolated the bands from 807 k-points that symmetry leaves distinct, and misses further points near the edges by about 1 meV. The crystal's lattice planes lie up to 11.3 Å apart, so each k-point near a band edge was put on a line of 16 across the zone, at right angles to those planes. As a check, the sums were repeated with lines of half as many, and with a Fourier series that is smoother from one line to the next, each time with other random shifts. That changes the given tables of Seebeck coefficients and conductivities by 1% or less, with a coefficient's size taken as at least 86 μV/K and at most 500."]}, "run_times": {"this_property": ["r²SCAN+SOC single point with band energies, 3 runs (8 atoms, 98 k-points): from 8 s (bands at 42 k-points) to 14 s (bands at 115 k-points) on 16 vCPUs (AMD EPYC), summing to 33 s.", "r²SCAN+SOC single point with band energies, 2 runs (8 atoms, 98 k-points): 6 s (bands at 7 k-points) and 11 s (bands at 5 k-points) on 4 vCPUs (AMD EPYC).", "Gaussian-process model of a hybrid's correction to the bands, 4 runs: 1 to 2 s each on 4 vCPUs (Intel Xeon), summing to 6 s.", "HSE06+SOC single point with band energies, 3 runs (8 atoms, 36 k-points, light settings): from 61 s (bands at 20 k-points) to 71 s (bands at 26 k-points) on 16 vCPUs, summing to 3.4 min.", "r²SCAN+SOC single point with band energies, 4 runs (8 atoms, 98 k-points): from 43 s to 60 s (both of those: bands at 159 k-points) on 16 vCPUs (Intel Xeon), summing to 3.4 min.", "BoltzTraP2, band interpolation and Boltzmann transport, 3 runs (8 atoms, 8 bands): from 22 s (411 irreducible k-points) to 32 s (807 irreducible k-points) on 4 vCPUs (AMD EPYC), summing to 79 s.", "BoltzTraP2, band interpolation and search for valleys (8 atoms, 8 bands, 176 irreducible k-points): 4 s on 4 vCPUs (AMD EPYC).", "Together these used 2.1 vCPU-hours."]}}